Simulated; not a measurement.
{"formula": "Sc2GeSe4", "space_group": "Fd-3m", "property": "band gap under pressure", "method": {"name": "r²SCAN+rVV10, from cells of slightly less and more volume with the shape and atoms relaxed, at 0 K", "program": "dft", "known_error": "In our tests of r²SCAN on nine mostly stiff crystals without moments, the gap's dE/d ln V was on average 1.0 eV from the measured one and its dE/dP 7 meV per GPa, though a soft crystal's error per GPa can be many times that."}, "caution": "The crystal's structure or ground state is in some doubt; see the notes after the results.", "values": {"gap_slope_with_pressure_meV_per_GPa": -80.0, "gap_slope_with_log_volume_eV": 4.54, "least_direct_gap_slope_with_log_volume_eV": 3.79, "hydrostatic_bulk_modulus_GPa": 56.7}, "structure": {"origin_choice": 2, "cell": {"a": 11.253}, "sites": [["Sc", "16c", 0, 0, 0], ["Ge", "8b", 0.375, 0.375, 0.375], ["Se", "32e", 0.2402, 0.2402, 0.2402]], "relaxed_in": "r²SCAN+rVV10", "starting_structure": "a calculated one from the Open Quantum Materials Database"}, "ground_state": {"method": "r²SCAN+rVV10", "program": "dft", "energy_above_hull_meV_per_atom": 88, "band_gap_eV": 0.8, "magnetic_order": "none"}, "notes_on_the_results": {"notes": ["With 2% less and more volume (steps of 0.02 in ln V), and the shape and atoms relaxed, the pressure changes by +1.17 and −1.10 GPa, which is a bulk modulus of 56.7 GPa.", "The r²SCAN+rVV10 gap changes by −94 meV when squeezed and by +88 meV when stretched, so dE/d ln V is 4.54 eV and dE/dP is −80.0 meV per GPa.", "The least direct gap changes by −79 meV when squeezed and by +73 meV when stretched, so its dE/d ln V is 3.79 eV and its dE/dP is −66.7 meV per GPa.", "The remaining notes are on the crystal's structure and ground state.", "Another structure of this formula, one built by analogy in space group Pnma, lies 16 meV per atom below the crystal.", "At its size, the gap in r²SCAN+rVV10 is typically 20 to 40% too narrow, by our tests, and can be under half the real one."]}, "run_times": {"this_property": ["r²SCAN+rVV10 relaxation in a fixed cell, 3 runs (14 atoms, 5×5×5 k-mesh): from 7 s (1 step) to 10 s (3 steps) on 16 vCPUs (AMD EPYC), summing to 26 s.", "r²SCAN+rVV10 single point with band energies, 3 runs (14 atoms, 4×4×4 k-mesh, bands at 10 k-points): 12 s each on 4 vCPUs (AMD EPYC), summing to 36 s.", "Together these used 9.3 vCPU-minutes."]}}